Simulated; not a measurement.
{"formula": "TiCr2AlC2", "space_group": "P6_3/mmc", "property": "shifts of the vibrations at Γ with pressure", "method": {"name": "harmonic modes at Γ, from force constants by displacements in r²SCAN, in cells with 2% less and more volume, with the shape and atoms relaxed, in the same magnetic order", "program": "The DFT code, with our own scripts for the modes and their slopes", "known_error": "In our only test on a metal, Sb, the slope was nearly twice the measured one, while in 14 insulators without moments, half of 62 measured slopes, all under 10 cm⁻¹ per GPa, were met within 0.4."}, "notes": ["A Grüneisen parameter is −d ln ν/d ln V, and a slope is that times the frequency over the bulk modulus, both at zero pressure and 0 K.", "In our tests, two codes' Grüneisen parameters differed by up to 0.15 for lines above 170 cm⁻¹, and mostly by up to 0.4 for those from 90 to 150, and none under 90 was compared. For a line near 90 cm⁻¹ that pressure softens fast, they were −5.9 and −4.4.", "In our tests on 20 non-magnetic metals in r²SCAN, 1.5 times the k-points along each axis changed the highest line's Grüneisen parameter by 3% or less in 18, and by 10 and 14% in the other two.", "The magnetic order lowers the symmetry, and so splits some lines. Their means are given.", "The k-points can move a metal's low modes far: in our tests a denser mesh raised one by half in one metal, and made a large imaginary one real in another.", "The remaining notes are on the crystal's structure and ground state.", "r²SCAN can give a metal moments that are too large, or that the real one lacks, and can choose the wrong order."], "caution": "Some of these results are doubtful; see the notes after them.", "structure": {"cell": {"a": 2.937, "c": 17.887}, "sites": [["Ti", "2a", 0, 0, 0], ["Cr", "4f", "1/3", "2/3", 0.1316], ["Al", "2b", 0, 0, 0.25], ["C", "4f", "1/3", "2/3", 0.5737]], "relaxed_in": "r²SCAN", "starting_structure": "a calculated one from the Materials Cloud three-dimensional crystals database, as copied in the data set Massive Atomic Diversity"}, "values": {"highest_mode_slope_cm-1_per_GPa": 4.1, "highest_mode_gruneisen_parameter": 1.02, "least_gruneisen_parameter_of_modes_from_50_cm-1": 0.89, "modes": [{"frequency_cm-1": 76, "symmetry": "E2u", "allowed_in": "neither Raman nor infrared", "gruneisen_parameter": 1.8, "slope_cm-1_per_GPa": 0.8, "kinetic_energy_and_motion": "Cr 54%, Ti 33%"}, {"frequency_cm-1": 120, "symmetry": "E2g", "allowed_in": "Raman", "gruneisen_parameter": 1.2, "slope_cm-1_per_GPa": 0.9, "kinetic_energy_and_motion": "Al 49%, Cr 48%"}, {"frequency_cm-1": 127, "symmetry": "B2u", "allowed_in": "neither Raman nor infrared", "gruneisen_parameter": 2.0, "slope_cm-1_per_GPa": 1.6, "kinetic_energy_and_motion": "Cr 50%, Ti 36%"}, {"frequency_cm-1": 170, "symmetry": "E1g", "allowed_in": "Raman", "gruneisen_parameter": 1.25, "slope_cm-1_per_GPa": 1.3, "kinetic_energy_and_motion": "Cr 94%"}, {"frequency_cm-1": 172, "symmetry": "E1u", "allowed_in": "infrared", "gruneisen_parameter": 1.8, "slope_cm-1_per_GPa": 1.9, "kinetic_energy_and_motion": "Al 83%"}, {"frequency_cm-1": 183, "symmetry": "B1g", "allowed_in": "neither Raman nor infrared", "gruneisen_parameter": 1.02, "slope_cm-1_per_GPa": 1.1, "kinetic_energy_and_motion": "Cr 59%, Al 39%"}, {"frequency_cm-1": 197, "symmetry": "E2g", "allowed_in": "Raman", "gruneisen_parameter": 1.64, "slope_cm-1_per_GPa": 1.9, "kinetic_energy_and_motion": "Al 51%, Cr 46%"}, {"frequency_cm-1": 249, "symmetry": "E2u", "allowed_in": "neither Raman nor infrared", "gruneisen_parameter": 1.27, "slope_cm-1_per_GPa": 1.9, "kinetic_energy_and_motion": "Ti 60%, Cr 40%"}, {"frequency_cm-1": 251, "symmetry": "E1u", "allowed_in": "infrared", "gruneisen_parameter": 1.33, "slope_cm-1_per_GPa": 2.0, "kinetic_energy_and_motion": "Ti 57%, Cr 39%"}, {"frequency_cm-1": 273, "symmetry": "A1g", "allowed_in": "Raman", "gruneisen_parameter": 1.3, "slope_cm-1_per_GPa": 2.1, "kinetic_energy_and_motion": "Cr 95%"}, {"frequency_cm-1": 299, "symmetry": "A2u", "allowed_in": "infrared", "gruneisen_parameter": 1.64, "slope_cm-1_per_GPa": 3.0, "kinetic_energy_and_motion": "Al 70%, Ti 27%"}, {"frequency_cm-1": 347, "symmetry": "B1g", "allowed_in": "neither Raman nor infrared", "gruneisen_parameter": 2.02, "slope_cm-1_per_GPa": 4.2, "kinetic_energy_and_motion": "Al 61%, Cr 37%"}, {"frequency_cm-1": 387, "symmetry": "B2u", "allowed_in": "neither Raman nor infrared", "gruneisen_parameter": 0.89, "slope_cm-1_per_GPa": 2.1, "kinetic_energy_and_motion": "Ti 60%, Cr 40%"}, {"frequency_cm-1": 395, "symmetry": "A2u", "allowed_in": "infrared", "gruneisen_parameter": 1.32, "slope_cm-1_per_GPa": 3.1, "kinetic_energy_and_motion": "Ti 44%, Cr 39%, Al 16%"}, {"frequency_cm-1": 594, "symmetry": "A2u", "allowed_in": "infrared", "gruneisen_parameter": 1.49, "slope_cm-1_per_GPa": 5.3, "kinetic_energy_and_motion": "C 85%; stretches Cr–C"}, {"frequency_cm-1": 597, "symmetry": "B2u", "allowed_in": "neither Raman nor infrared", "gruneisen_parameter": 1.49, "slope_cm-1_per_GPa": 5.4, "kinetic_energy_and_motion": "C 86%; stretches Cr–C"}, {"frequency_cm-1": 637, "symmetry": "E1g", "allowed_in": "Raman", "gruneisen_parameter": 0.91, "slope_cm-1_per_GPa": 3.5, "kinetic_energy_and_motion": "C 94%; stretches Cr–C"}, {"frequency_cm-1": 637, "symmetry": "E2g", "allowed_in": "Raman", "gruneisen_parameter": 0.9, "slope_cm-1_per_GPa": 3.4, "kinetic_energy_and_motion": "C 94%; stretches Cr–C"}, {"frequency_cm-1": 642, "symmetry": "E1u", "allowed_in": "infrared", "gruneisen_parameter": 1.05, "slope_cm-1_per_GPa": 4.1, "kinetic_energy_and_motion": "C 86%; stretches Cr–C"}, {"frequency_cm-1": 643, "symmetry": "E2u", "allowed_in": "neither Raman nor infrared", "gruneisen_parameter": 1.06, "slope_cm-1_per_GPa": 4.1, "kinetic_energy_and_motion": "C 86%; stretches Cr–C"}, {"frequency_cm-1": 655, "symmetry": "B1g", "allowed_in": "neither Raman nor infrared", "gruneisen_parameter": 1.01, "slope_cm-1_per_GPa": 4.0, "kinetic_energy_and_motion": "C 95%; stretches Cr–C"}, {"frequency_cm-1": 662, "symmetry": "A1g", "allowed_in": "Raman", "gruneisen_parameter": 1.02, "slope_cm-1_per_GPa": 4.1, "kinetic_energy_and_motion": "C 95%; stretches Cr–C"}], "bulk_modulus_GPa": 166, "percent_change_of_axes_for_1_percent_of_volume": {"a": 0.34, "c": 0.33}}, "ground_state": {"method": "r²SCAN", "program": "dft", "energy_above_hull_meV_per_atom": 0, "magnetic_order": "antiferromagnetic"}, "notes_on_the_results": {"notes": ["If it's really a metal, free electrons largely hide the infrared lines.", "A separate calculation of its harmonic spectrum, by frozen waves, found no imaginary mode at its own wavevectors.", "The remaining notes are on the crystal's structure and ground state.", "A non-collinear magnetic order, of which none was calculated, is likely to be lower.", "In its magnetic order, a distortion shifts atoms by up to 0.01 Å, which is averaged out in the structure that is given."]}, "run_times": {"this_property": ["r²SCAN relaxation in a fixed cell, 6 runs (48 atoms, 168 k-points, spin-polarised): from 62 s (1 step) to 2.4 min (5 steps) on 16 vCPUs (AMD EPYC), summing to 10 min.", "r²SCAN finite-difference Γ-point phonons with their ground state, 3 runs (48 atoms, 168 k-points, spin-polarised): 2.4 to 9.6 h each on 16 vCPUs, summing to 19 h.", "Together these used 310 vCPU-hours."]}}